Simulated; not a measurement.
{"formula": "Sr6ScGa(BO3)6", "space_group": "R-3", "property": "spin–orbit splittings at the band edges", "method": {"name": "r²SCAN with spin–orbit coupling", "program": "dft", "known_error": "In our tests on 11 semiconductors with no atom heavier than tellurium, r²SCAN's split-off energies were typically 5% under the measured ones (in Carrier and Wei, arXiv:cond-mat/0403409), while its gaps are usually too narrow, and its spin splittings have had only one test against measurement (Sakano et al., arXiv:1205.3005)."}, "notes": ["The bands, and so the gap, were made self-consistent with spin–orbit coupling, with no atom moved.", "The crystal has an inversion, which with time reversal keeps every level twofold, so no band's spins are split.", "Coordinates of k are in the reciprocal axes of the conventional cell.", "The remaining notes are on the crystal's structure and ground state.", "The gap in r²SCAN is typically 20 to 30% too narrow, by our tests."], "structure": {"cell": {"a": 12.069, "c": 9.051}, "sites": [["Sr", "18f", 0.0404, 0.4721, 0.3053], ["Sc", "3a", 0, 0, 0], ["Ga", "3b", 0, 0, 0.5], ["B", "18f", 0.0559, 0.1883, 0.2367], ["O", "18f", 0.0091, 0.264, 0.188], ["O", "18f", 0.0292, 0.8766, 0.1428], ["O", "18f", 0.0463, 0.157, 0.3853]], "relaxed_in": "r²SCAN", "starting_structure": "a calculated one from the Materials Cloud three-dimensional crystals database, as copied in the data set Massive Atomic Diversity"}, "values": {"r²SCAN_gap_without_the_coupling_eV": 5.35, "r²SCAN_gap_with_the_coupling_eV": 5.35, "valence_top_at": "zone-boundary point k = (0.5, 0, 0.5)", "conduction_bottom_at": "zone-boundary point k = (0.5, 0, 0.5)", "valence_spin_splitting_meV": 0, "valence_spin_splitting_coefficient_α_eV_Å": 0, "conduction_spin_splitting_meV": 0, "conduction_spin_splitting_coefficient_α_eV_Å": 0}, "ground_state": {"method": "r²SCAN", "program": "dft", "energy_above_hull_meV_per_atom": 0, "magnetic_order": "none"}, "notes_on_the_results": {"notes": ["Without the coupling, the conduction edge at the zone-boundary point k = (0.5, 0, 0.5) has three levels within 221 meV. With it, the second pair of levels there lies 48 meV higher than the first, and the third 222 meV higher. The closest fit to one threefold level has a split-off energy of 21 meV. That doesn't count as a value, since unrelated levels can fit so small an energy by chance.", "Without the coupling, the valence edge isn't a threefold level that lies clear of the other bands, so it gets no split-off energy."]}, "run_times": {"this_property": ["r²SCAN+SOC single point with band energies (32 atoms, 3×3×3 k-mesh, with a search for the band edges over many further k-points): 19 s on 16 vCPUs (AMD EPYC)."]}}